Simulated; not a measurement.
{"formula": "AuSbTe", "space_group": "C2/c", "property": "Bader charges", "method": {"name": "r²SCAN+rVV10, with Bader's analysis of the density", "program": "our DFT code", "known_error": "In our tests on over 100 crystals, our DFT code's and VASP's mean charges of an element differed by 0.01 e in the median, and by about 0.3 e at most, in perchlorates, where our DFT code's match a calculation with all the electrons."}, "notes": ["A Bader charge is not an oxidation state: in a salt it's usually smaller, and in an alloy it also counts how the atoms share the space.", "Our own script averages the atoms' charges, and gives any maximum of the density on a bond between two like atoms of a non-metal or metalloid to those atoms.", "The values leave out spin–orbit coupling.", "The remaining notes are on the crystal's structure and ground state.", "The ground state's two gaps alone don't show whether spin–orbit coupling has inverted the bands.", "Without spin–orbit coupling, a narrow gap in r²SCAN+rVV10 of a compound of Sb, Te, Hg or Tl can be too wide as well as too narrow."], "values": {"mean_charges_e": {"Au": -0.43, "Sb": 0.52, "Te": -0.08}, "mean_basin_volumes_Å3": {"Au": 24.6, "Sb": 26.1, "Te": 30.9}}, "structure": {"cell": {"a": 12.053, "b": 4.527, "c": 12.442, "beta": 106}, "sites": [["Au", "8f", 0.1282, 0.2249, 0.1273], ["Sb", "8f", 0.0296, 0.2185, 0.9045], ["Te", "8f", 0.1995, 0.1507, 0.3544]], "relaxed_in": "r²SCAN+rVV10", "starting_structure": "a calculated one from the Open Quantum Materials Database"}, "ground_state": {"method": "r²SCAN+rVV10", "program": "our DFT code", "energy_above_hull_meV_per_atom": 0, "magnetic_order": "none"}, "run_times": {"this_property": ["Our DFT code, r²SCAN+rVV10 single point with Bader charges (12 atoms, 120 k-points): 13 s on 16 vCPUs (AMD EPYC)."]}}